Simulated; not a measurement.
{"formula": "Gd2CCl2", "space_group": "P-3m1", "property": "dielectric response", "method": {"name": "r²SCAN+rVV10 finite displacements for the vibrations and the Born charges, by forces and Berry phases, and HSE06 perturbation theory for the electronic permittivity, at 0 K, in its magnetic order and averaged over that order's domains", "program": "dft", "known_error": "In our tests of this method on magnetic insulators in which HSE06 gave a value, most of them with a U, the electronic permittivity was typically 5% from the measured one (12 crystals, whose mean errors reached 10%), and the static one typically 7% (15, many measured at room temperature, whose mean errors reached 21%), but no tested crystal was made of layers or chains."}, "notes": ["Perturbation theory here doesn't take r²SCAN with spin, so the electronic permittivity is HSE06's, on the same structure.", "The indices and the reflectance, at normal incidence, hold well below the gap and above the vibrations, and the polarisability is by Clausius and Mossotti's relation. A single permittivity is a mean over directions, and the single index and the reflectance follow from the mean electronic permittivity. The principal indices are listed lowest first, and the birefringence is their spread.", "Tensors have x along a and y in the plane of a and b, and a Born tensor is that of the atom at its site's listed position, with a row for each direction of the field.", "The listed frequencies are harmonic, at Γ and transverse, with each degenerate set given once. Stability away from Γ wasn't calculated.", "The remaining notes are on the crystal's structure and ground state.", "r²SCAN+rVV10 can choose the wrong magnetic order, or give one to a crystal that really has none."], "caution": "Some of these results are doubtful; see the notes after them.", "structure": {"cell": {"a": 3.751, "c": 9.214}, "sites": [["Gd", "2d", "1/3", "2/3", 0.1486], ["C", "1a", 0, 0, 0], ["Cl", "2d", "1/3", "2/3", 0.6617]], "relaxed_in": "r²SCAN+rVV10", "starting_structure": "a measured one from the Crystallography Open Database"}, "values": {"static_permittivity": 38.4, "electronic_permittivity": 6.17, "ionic_permittivity": 32.2, "refractive_index": 2.48, "principal_refractive_indices": [1.982, 2.7, 2.7], "birefringence": 0.717, "reflectance_below_the_gap": 0.181, "electronic_polarisability_Å3_per_formula_unit": 17.0, "static_permittivity_tensor": [[54.9, 0, 0], [0, 54.9, 0], [0, 0, 5.38]], "electronic_permittivity_tensor": [[7.29, 0, 0], [0, 7.29, 0], [0, 0, 3.93]], "born_charges_e": [{"site": "Gd", "mean": 3.74, "tensor": [[4.6, 0, 0], [0, 4.6, 0], [0, 0, 2.02]]}, {"site": "C", "mean": -4.54, "tensor": [[-5.94, 0, 0], [0, -5.94, 0], [0, 0, -1.74]]}, {"site": "Cl", "mean": -1.47, "tensor": [[-1.63, 0, 0], [0, -1.63, 0], [0, 0, -1.15]]}], "infrared_active_frequencies_cm-1": [125, 224, 261, 511], "permittivity_that_each_adds": [22.5, 0.34, 9.25, 0.15], "other_optical_frequencies_cm-1": [84, 149, 156, 266], "highest_polar_longitudinal_frequency_cm-1": 540}, "ground_state": {"method": "r²SCAN+rVV10", "program": "dft", "energy_above_hull_meV_per_atom": 13, "magnetic_order": "antiferromagnetic", "kind_of_order_is_decided_in_this_method": false}, "notes_on_the_results": {"notes": ["Of the 32.2 that the ions add to the mean permittivity, 22.5 comes from the vibration at 125 cm⁻¹ (kinetic energy 69% Cl and 21% Gd) and 9.25 from that at 261 cm⁻¹ (87% C and 13% Cl). The polar vibrations' mean frequency, weighted by what each adds and taken over inverse squares, is 143 cm⁻¹.", "The lowest optical vibration's kinetic energy is 85% Gd and 15% Cl, and the highest one's 97% C.", "Where the gap without exact exchange is narrow or closed, as it is here, HSE06's electronic permittivity can be far off.", "The structure's symmetry forbids piezoelectricity.", "For comparison, the crystal was relaxed again and calculated wholly in PBEsol, without dispersion forces. Its volume there is 3.1% larger. Its gap on the k-mesh is then 0.73 eV. That gives a mean electronic permittivity of 8.32 and a static one of 56.4, with the lowest vibration at 83 cm⁻¹. That relaxation, and any run in PBEsol with phonons or Berry phases, count in this record's times, but not in its values.", "The remaining notes are on the crystal's structure and ground state.", "The magnetic order is undecided, since the lowest states are too close to rank with confidence.", "The gap depends on the order: in r²SCAN+rVV10 and on the same k-points, another state, with a net moment of 14.0 μB per formula unit, has a gap that is 0.40 eV narrower.", "At its size, the gap in r²SCAN+rVV10 is typically 20 to 40% too narrow, by our tests, and can be under half the real one."]}, "run_times": {"this_property": ["r²SCAN+rVV10 finite-difference Γ-point phonons with their ground state (10 atoms, 120 k-points, spin-polarised): 2.8 min on 16 vCPUs (AMD EPYC).", "r²SCAN+rVV10 single point with Berry-phase polarisation, 11 runs (10 atoms, 240 k-points, spin-polarised): 17 to 51 s each on 16 vCPUs (AMD EPYC), summing to 6.0 min.", "HSE06 single point (10 atoms, 36 k-points, spin-polarised): 45 s on 16 vCPUs (AMD EPYC).", "HSE06 DFPT permittivity and Born charges with their ground state (10 atoms, 36 k-points, 384-point k-mesh for the field's response in a reduced basis, 960-point k-mesh for the sum of the electric susceptibility, 16-point k-mesh for the exact exchange in that response, spin-polarised): 89 min on 32 vCPUs (AMD EPYC).", "PBEsol single point, 2 runs (10 atoms, spin-polarised): 11 s (36 k-points) and 29 s (192 k-points) on 4 vCPUs (AMD EPYC).", "PBEsol relaxation, 2 runs (10 atoms, spin-polarised): 11 s (168 k-points, 2 steps) and 16 s (96 k-points, 9 steps) on 16 vCPUs (AMD EPYC).", "PBEsol single point with band energies, 3 runs (10 atoms, 168 k-points, spin-polarised): from 12 s (bands at 44 k-points) to 16 s (bands at 180 k-points) on 16 vCPUs, summing to 41 s.", "PBEsol DFPT Γ-point phonons, permittivity and Born charges with their ground state (10 atoms, 168 k-points, further k-points of its own for the field's response, spin-polarised): 2.7 min on 16 vCPUs (AMD EPYC).", "Together these used 51 vCPU-hours."]}}